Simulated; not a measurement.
{"material": "amorphous Hf₆₁Zr₃₂Y₇ oxide", "nominal_atomic_percent": {"Hf": 20.57, "O": 66.27, "Y": 2.36, "Zr": 10.79}, "how_its_cells_were_made": "The learned potential PET-MAD-S 1.6 cooled 6 melts of about 100 atoms (starting temperature 4400 to 4500 K) at 96 to 290 K/ps, with its pressure corrected to DFT's, to 45% of their starting temperature, and then to 300 K in a few ps. VASP, in r²SCAN+rVV10 without spin, then relaxed each glass's atoms and volume at 0 K. Springs kept the hot anions from pairing. So fast a quench leaves more disorder than a real glass has, and the composition may really crystallise or unmix.", "cell": "Number 2 of 6. One cell's values scatter about the glass's.", "atoms_in_the_cell": {"Hf": 21, "O": 67, "Y": 2, "Zr": 11}, "structure": {"method": "A learned potential's quench, last relaxed in r²SCAN+rVV10 by our DFT code.", "cubic_cell_side_angstrom": 10.732, "positions_angstrom": {"Hf": [[8.43, 4.84, 5.31], [2.93, 8.25, 5.66], [4.02, 0.49, 7.26], [0.77, 6.29, 3.29], [4.29, 3.8, 10.63], [1.16, 8.65, 8.73], [4.17, 8.83, 10.66], [5.33, 5.79, 5.42], [6.79, 3.12, 8.33], [1.75, 5.97, 0.23], [10.3, 8.75, 5.87], [0.45, 3.35, 4.58], [8.83, 0.93, 5.55], [0.23, 1.69, 1.78], [5.86, 0.84, 10.52], [7.35, 7.99, 0.31], [5.93, 2.47, 5.34], [8.87, 10.53, 8.61], [8.34, 8.21, 3.5], [2.42, 0.88, 10.02], [5.4, 0.1, 3.32]], "O": [[4.74, 5.64, 3.44], [7.45, 2.09, 6.65], [9.95, 8.3, 7.87], [1.08, 2.03, 0.09], [3.07, 7.84, 9.1], [5.38, 0.44, 5.59], [4.36, 3.92, 5.25], [2.78, 4.42, 1.28], [2.18, 9.69, 10.7], [8.89, 8.9, 1.57], [5.26, 4.08, 1.61], [1.35, 9.56, 5.13], [7.38, 1.05, 9.19], [3.65, 9.81, 4.13], [1.05, 7.61, 1.82], [7.29, 6.31, 4.23], [9.15, 1.2, 1.16], [8.33, 7.91, 5.88], [6.17, 9.62, 0.2], [6.65, 4.46, 6.4], [0.29, 1.31, 5.1], [6.09, 7.33, 1.9], [10.24, 10.58, 6.92], [1.93, 4.68, 3.99], [7.32, 1.24, 4.13], [10.21, 1.93, 8.3], [8.46, 3.92, 9.14], [5.01, 2.33, 7.32], [4.2, 9.23, 6.93], [3.7, 6.12, 6.65], [6.62, 9.28, 3.78], [8.24, 6.48, 9.86], [7.1, 3.77, 3.88], [6.31, 1.06, 1.74], [7.96, 3.98, 1.28], [4.34, 9.62, 1.85], [0.23, 5.25, 1.49], [6.21, 7.05, 7.25], [4.87, 7.7, 4.9], [10.23, 7.62, 4.11], [2.49, 7.25, 3.94], [3.42, 7.19, 1.03], [0.51, 7.47, 10.2], [5.57, 7.37, 10.01], [1.78, 2.29, 3.18], [4.52, 1.95, 3.6], [6.04, 2.84, 10.18], [9.43, 3.15, 5.8], [0.86, 10.61, 2.32], [9.18, 9.92, 4.46], [10.51, 10.0, 9.81], [2.75, 1.24, 5.87], [8.38, 6.45, 1.7], [3.88, 1.85, 0.29], [2.65, 2.08, 8.39], [9.8, 2.67, 3.16], [4.37, 10.68, 9.34], [7.86, 10.38, 6.85], [5.21, 4.57, 8.71], [0.21, 4.86, 9.65], [1.36, 7.8, 6.85], [9.21, 5.54, 7.08], [3.01, 5.15, 9.49], [1.99, 10.5, 8.11], [10.11, 5.08, 4.24], [1.12, 3.51, 6.65], [7.85, 8.88, 9.17]], "Y": [[6.29, 9.08, 6.02], [3.28, 3.87, 7.24]], "Zr": [[3.6, 3.8, 3.1], [10.18, 3.94, 8.06], [4.24, 7.78, 2.85], [4.55, 6.54, 8.54], [9.26, 5.13, 0.25], [2.07, 0.36, 4.08], [0.17, 9.12, 0.95], [8.24, 7.22, 7.91], [7.92, 2.23, 2.33], [0.98, 1.29, 7.09], [6.7, 5.35, 2.42]]}}, "density": {"method": "The volume that VASP's r²SCAN+rVV10 gave after the learned potential's quench.", "known_error": "It was 4% from the measured density (root mean square) in 45 oxide glasses and dense films.", "g_per_cm3": 8.06}, "thermal_conductivity": {"method": "Calculated by the harmonic theory of Allen and Feldman, in r²SCAN+rVV10 without spin, by our plane-wave PAW DFT code. That relaxed the cell's atoms again at its volume, to 0.003 eV/Å, and found its force constants by perturbation theory, at 500 eV and Γ. They were interpolated to 4×4×4 wavevectors, with the long-ranged forces of the Born charges. A mode's diffusivity sums its couplings to the others by the heat flux, and we gave that sum's delta function a Gaussian's standard deviation of 1.1 meV, which is four spacings of the lower half of the modes. The modes have Bose–Einstein statistics, and the structure is frozen at every temperature. Anharmonicity, the long free paths of sound waves, any electrons' heat and a film's interfaces are left out.", "known_error": "It usually reads low, and it failed its check on films. For about 55 bulk oxide glasses at room temperature, it gave a median 0.8 of the measured value, and 0.65 to 1.1 for eight in ten. About a quarter of those were measured as diffusivities, which we multiplied by our own heat capacities. For 19 oxide and nitride films the median was 0.8 too, but that range was 0.5 to 1.6, and it predicted the changes between one laboratory's films no better than assuming none. In–Zn and In–Ga–Zn oxides read 0.45 to 0.75, and no oxide of Hf or Zr could be checked. Other temperatures are nearly unchecked, and the cold values can be much lower still, as Si₃N₄'s was at 100 K.", "at_300_k_w_per_m_k": 0.891, "along_x_y_and_z_at_300_k_w_per_m_k": [0.913, 0.921, 0.841], "by_temperature_w_per_m_k": {"100 K": 0.415, "150 K": 0.593, "200 K": 0.727, "250 K": 0.823, "300 K": 0.891, "400 K": 0.975, "500 K": 1.02, "600 K": 1.05}}, "dielectric_response": {"method": "Perturbation theory in r²SCAN+rVV10 by our DFT code, on a shifted 2×2×2 mesh, with the ions' part from the harmonic modes at Γ. One soft mode can dominate that part in a cell.", "known_error": "These weren't themselves checked against measurements. In 356 oxide cells both constants were a median 2% above those of a method in VASP, whose static constant erred by about 25% against measured oxides. That one was 1.6 to 1.8 times too high for five of nine films with much La or Zr, and only 0.4 to 0.6 of the four highest measured constants, those of Nb₂O₅, SrTa₂O₆, LaLuO₃ and a bismuth borate.", "electronic_dielectric_constant": 4.55, "static_dielectric_constant": 20.4, "mean_born_charges_e": {"Hf": 5.03, "O": -2.54, "Y": 3.94, "Zr": 5.14}}, "notes_on_the_results": {"remarks": ["1 of the 6 melts showed Bragg peaks at first, and ended amorphous only when cooled again, faster."]}, "run_times": ["r²SCAN+rVV10 relaxation, perturbation theory with a field and Allen–Feldman sums in our DFT code (101 atoms): 871 s on 16 vCPUs (AMD EPYC)."]}